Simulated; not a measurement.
{"formula": "Fe8GaGe2", "space_group": "Immm", "property": "magnetocrystalline anisotropy and orbital moments", "method": {"name": "r²SCAN with spin–orbit coupling, in the projected form, by second variation, summed by tetrahedra, without the spins' canting", "program": "dft", "known_error": "On 20 ferromagnetic metals in our tests, given their measured structures and orders, it had the measured easy direction for 16 and the anisotropy constant within a factor of two for 10, but another order can reverse its sign. r²SCAN has no unique form for spins that can tilt. On 60 random magnets with small cells, in the DFT code but with smearing, older PAW data and coarser k-meshes, the spin–orbit part in its multicollinear form, which we trust less, differed from the projected form's by a median of 21%, and had the other sign for 6."}, "notes": ["The anisotropy field is 2K/M, the magnetic hardness is √(K/μ₀M²), and the bound on the energy product is for a coercivity as large as that field.", "The anisotropy is for 0 K, and includes the dipolar energy. We haven't tested the orbital moments against measurements.", "An element's sites are numbered as they come in the structure.", "The remaining notes are on the crystal's structure and ground state.", "r²SCAN puts the magnetic metals Cr, Fe and Co too low in energy beside many of their compounds, so one that has been made can seem unstable, most of all where that element is among its competing phases.", "r²SCAN can give a metal moments that are too large, or that the real one lacks, and can choose the wrong order."], "values": {"anisotropy_constant_MJ_per_m3": 0.072, "anisotropy_energy_meV_per_magnetic_atom": 0.0079, "easy_axis": "c", "hard_axis": "a", "direction_is_clear_of_the_k_point_error": true, "anisotropy_field_T": 0.11, "magnetic_hardness_parameter": 0.18, "bound_on_the_energy_product_kJ_per_m3": 134, "spin_magnetisation_T": 1.66, "orbital_moments_μB": {"spins along c": {"Fe1": 0.052, "Fe2": 0.062, "Fe3": 0.058, "Ge": -0.002}, "spins along b": {"Fe1": 0.052, "Fe2": 0.052, "Fe3": 0.056, "Ge": 0.002}}}, "structure": {"cell": {"a": 3.729, "b": 7.104, "c": 10.663}, "sites": [["Fe", "4g", 0, 0.269, 0], ["Fe", "4i", 0, 0, 0.161], ["Fe", "8l", 0, 0.2385, 0.3366], ["Ga", "2b", 0, 0.5, 0.5], ["Ge", "4j", 0.5, 0, 0.3278]], "relaxed_in": "r²SCAN", "starting_structure": "a calculated one from the Alexandria database"}, "ground_state": {"method": "r²SCAN", "program": "dft", "energy_above_hull_meV_per_atom": 97, "magnetic_order": "ferromagnetic"}, "notes_on_the_results": {"notes": ["Spin–orbit coupling is added to the collinear state by second variation. In r²SCAN the spin moments within atomic spheres are Fe1 2.64, Fe2 2.63, Fe3 2.65, Ga −0.12, Ge −0.11 μB.", "The easiest direction is c. Spins along b cost 0.0079 meV per magnetic atom more, and along a, the hardest, 0.0472. The barrier between the first two is K = 0.072 MJ/m³, to within about 0.019 from the k-points and how they are summed.", "In meV per magnetic atom, the energy along b less that along c is made of −0.0029 from spin–orbit coupling in second variation with smearing, −0.0026 from removing the smearing and +0.0134 from the dipolar fields between the atoms (without a sample's shape). Half the change in each element's spin–orbit energy is Fe −0.0071, Ga −0.0009, Ge +0.0052. That splits what two elements cause together equally between them, and would add up to the first part if second order were exact. The shares leave out what removing the smearing adds, so they are at best a rough guide to which element causes the anisotropy.", "Orbital moments are means over a site's atoms, projected on orthogonalised (Löwdin) atomic orbitals, in second variation, and positive where parallel to the atom's spin.", "The dipolar part is summed over the spin density of the run without spin–orbit coupling. It leaves out each atom's field on itself, taking an atom to be all the points that lie nearest to it. With touching spheres as the atoms, it would be +0.0128 meV per magnetic atom, in place of +0.0134.", "In its projected form, r²SCAN sees the spin density only along the direction that is being tested, so a tilt of the spins away from that direction has no exchange field. Symmetry lets the spins cant when they lie along some of these directions. The projected form leaves out the energy of that canting, which can exceed the whole anisotropy, and reverse its sign.", "The finest k-mesh has 2,880 points. The directions' energies are summed on it by tetrahedra, which have no smearing but converge more slowly with the k-mesh. The density, the spin and orbital moments and the elements' shares have a Gaussian smearing of 0.1 eV. The PAW data and the cutoff, of 561 eV, are the defaults of the DFT code."]}, "run_times": {"this_property": ["r²SCAN single point (11 atoms, 360 k-points, spin-polarised): 42 s on 8 vCPUs (Intel Xeon).", "NumPy and SciPy, dipolar sum over the spin density: 8 s on 8 vCPUs (Intel Xeon).", "r²SCAN single point with force-theorem magnetic anisotropy, continued from the converged state (11 atoms, 360 k-points, 2,880-point k-mesh for the non-self-consistent bands, spin-polarised): 8.2 min on 8 vCPUs (Intel Xeon).", "Together these used 72 vCPU-minutes."]}}